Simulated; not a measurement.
{"formula": "Ni2CoNpO8", "space_group": "Cmmm", "property": "band gap", "method": {"name": "HSE06, without phonons or spin–orbit coupling", "program": "dft", "known_error": "In our tests on 44 magnetic insulators of 3d metals, HSE06 missed the measured gap, mostly an edge of absorption, by 0.7 eV on average, and was usually too wide."}, "notes": ["The least direct gap is taken within one spin.", "Spin–orbit coupling, which is left out, may narrow this gap, as it does those of UO₃'s forms by 0.4 to 1.0 eV (Wei et al., 2025).", "Without it, HSE06's gaps for four of those are 0.3 to 1.3 eV wider than the measured ones.", "HSE06's band edges were sought on its k-mesh, at points where the ground state's bands lie at or near their edges, and where its own levels pointed to a narrower gap. So a place that symmetry doesn't fix is usually taken from those bands, and is only rough.", "HSE06 can hold up moments and open a false gap in a compound that is really a metal, as many with one d electron or a mixed valence are.", "HSE06 with spin–orbit coupling isn't set up here for magnets.", "Coordinates of k are in the reciprocal axes of the conventional cell.", "The remaining notes are on the crystal's structure and ground state.", "r²SCAN+U can choose the wrong magnetic order, or give one to a crystal that really has none."], "caution": "Some of these results are doubtful; see the notes after them.", "values": {"band_gap_eV": 0.8, "gap_type": "between opposite spins", "valence_top_at": "near k = (0.33, 0, 0)", "conduction_bottom_at": "zone-boundary point k = (0, 1, 0)", "least_direct_gap_eV": 1.21, "least_direct_gap_at": "zone-boundary point k = (0, 1, 0)", "band_gap_with_spin_orbit_eV": null, "sizes_of_the_largest_moments_within_atomic_spheres_μB": {"Ni": 1.78, "O": 0.74, "Co": 0.21}}, "structure": {"cell": {"a": 6.352, "b": 6.577, "c": 6.03}, "sites": [["Ni", "4k", 0, 0, 0.2355], ["Co", "2b", 0.5, 0, 0], ["Np", "2c", 0.5, 0, 0.5], ["O", "4g", 0.2093, 0, 0], ["O", "4h", 0.1888, 0, 0.5], ["O", "8n", 0, 0.3093, 0.2375]], "relaxed_in": "r²SCAN+U (U = 2.4 eV on Ni and 2.3 eV on Co)", "starting_structure": "a calculated one from the Alexandria database"}, "ground_state": {"method": "r²SCAN+U", "program": "dft", "energy_above_hull_meV_per_atom": 131, "band_gap_eV": 0.0, "band_gap_with_spin_orbit_eV": 0.0, "magnetic_order": "ferromagnetic"}, "notes_on_the_results": {"notes": ["The valence top is in the majority spin, and the conduction bottom in the other.", "HSE06's run for the gap ends with other moments than the ground state's: the net moment per formula unit goes from 4.36 to 6.00 μB.", "The structure was relaxed as a metal's, since r²SCAN+U leaves it no gap.", "The remaining notes are on the crystal's structure and ground state.", "The crystal comes out as a metal with its U, which suits insulators: a U favours moments, and an order of charges or orbitals that would open a gap can be missed."]}, "run_times": {"this_property": ["HSE06 single point with band energies, 3 runs (12 atoms, 108 k-points, spin-polarised): from 3.5 min to 5.3 min (both of those: bands at 6 k-points) on 16 vCPUs (AMD EPYC), summing to 14 min.", "PBEsol+U single point, 7 runs (12 atoms, 32 k-points, spin-polarised): 6 to 11 s each on 4 vCPUs (AMD EPYC), summing to 58 s.", "PBEsol+U search for the lowest filling of the orbitals (12 atoms, 32 k-points, spin-polarised, light settings): 56 s on 4 vCPUs (AMD EPYC).", "Together these used 3.8 vCPU-hours."]}}